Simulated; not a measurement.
{"formula": "Sr2Ni4ZnAs3", "space_group": "P-4m2", "property": "relaxed structure and formation energy", "method": {"name": "r²SCAN", "program": "dft", "known_error": "On compounds other than oxides and halides in our tests, it missed measured formation enthalpies by 0.06 eV per atom and volumes by 1.6% on average. Its competing phases and elements may have used any of our builds. Put on one zero, their energies agreed within 0.13 meV per atom in nine of ten, but about one magnetic run in fifty ended in another state."}, "notes": ["A learned potential took the relaxation's first steps, and DFT finished it. No distortion of lower symmetry was looked for, except any that an order of spins or orbitals brings, so the crystal may be unstable against one.", "The hull is built from a list of measured and predicted phases of these elements, in the same method. Most of those were relaxed by a learned potential and then loosely by DFT, which in a few left the potential's cell as it was.", "In our tests the cohesive energies of 22 transition metals missed by 0.4 eV per atom on average, and a compound carries its elements' errors in proportion.", "The states at the Fermi level are averaged over about 0.1 eV.", "A label such as Ni1 counts that element's sites, in the structure's order.", "Our list of phases has no other structure of this formula, so none was compared."], "values": {"formation_energy_eV_per_atom": -0.631, "energy_above_hull_meV_per_atom": 66, "cohesive_energy_eV_per_atom": 3.86, "band_gap_eV": 0.0, "states_at_fermi_level_per_eV_per_atom": 0.55, "unenhanced_sommerfeld_coefficient_mJ_per_K2_per_mol_of_atoms": 1.3, "density_g_per_cm3": 6.86, "volume_Å3_per_atom": 16.96, "magnetic_order": "none", "dimensions_of_bonding": 3, "is_polar": false, "nearest_neighbours_Å": {"Ni–As": 2.4, "Ni–Zn": 2.4, "Sr–As": 3.18}, "neighbours": {"Sr": "6 As (4 at 3.18 and 2 at 3.22 Å), 8 Ni (4 at 3.18 and 4 at 3.22 Å) and 2 Zn at 3.22 Å [SrAs₆ trigonal prism; 1 more As at 3.63 Å]", "Ni1 and Ni2": "4 As at 2.43 Å and 4 Ni at 2.96 Å [NiAs₄ tetrahedron, angles 105 to 119°]", "Ni3": "2 Zn at 2.40 Å and 3 As (2 at 2.40 and 1 at 2.43 Å) [NiAs₃, flat, with angles of 119 and 121°]", "Zn": "4 Ni at 2.40 Å and 4 As at 2.96 Å", "As1": "4 Ni at 2.40 Å, 4 Zn at 2.96 Å and 4 Sr at 3.22 Å", "As2": "5 Ni at 2.43 Å and 4 Sr at 3.18 Å"}, "lowest_mixture_of_other_formulas": [{"formula": "SrNi5As3", "space_group": "Cmcm", "share_of_atoms": 0.557, "formation_energy_eV_per_atom": -0.551, "structure_is_from": "the Materials Project"}, {"formula": "Sr5As4", "space_group": "Cmce", "share_of_atoms": 0.214, "formation_energy_eV_per_atom": -1.346, "structure_is_by_analogy": true}, {"formula": "NiZn", "space_group": "P4/mmm", "share_of_atoms": 0.181, "formation_energy_eV_per_atom": -0.254, "structure_is_from": "the Materials Project"}, {"formula": "Sr2ZnAs2", "space_group": "Ibam", "share_of_atoms": 0.048, "formation_energy_eV_per_atom": -1.153, "structure_is_by_analogy": true}], "energy_above_that_mixture_meV_per_atom": 66}, "structure": {"cell": {"a": 4.184, "c": 9.685}, "sites": [["Sr", "2g", 0, 0.5, 0.2472], ["Ni", "1a", 0, 0, 0], ["Ni", "1b", 0.5, 0.5, 0], ["Ni", "2g", 0, 0.5, 0.6221], ["Zn", "1c", 0.5, 0.5, 0.5], ["As", "1d", 0, 0, 0.5], ["As", "2g", 0, 0.5, 0.8727]], "relaxed_in": "r²SCAN", "before_relaxation": {"source": "a calculated one from the Alexandria database", "space_group": "P-4m2", "cell": {"a": 4.23, "c": 9.736}, "sites": [["Sr", "2g", 0, 0.5, 0.2469], ["Ni", "1a", 0, 0, 0], ["Ni", "1b", 0.5, 0.5, 0], ["Ni", "2g", 0, 0.5, 0.6233], ["Zn", "1c", 0.5, 0.5, 0.5], ["As", "1d", 0, 0, 0.5], ["As", "2g", 0, 0.5, 0.8732]]}}, "notes_on_the_results": {"notes": ["Through its 6 As, Sr shares faces with 2 Sr, edges with 2 Sr, 9 Ni and 2 Zn, and corners with 8 Sr (Sr–As–Sr 125 to 137°), 10 Ni and 4 Zn. Through their 4 As, Ni1 and Ni2 each share edges with 4 Sr and 4 Ni, and corners with 8 Sr and 8 Ni (Ni–As–Ni 119 to 121°). Through its 3 As, Ni3 shares edges with 5 Sr and 2 Zn, and corners with 2 Sr, 10 Ni (Ni–As–Ni 104 to 121°) and 4 Zn. Through its 4 As, Zn shares edges with 4 Sr, 4 Ni and 4 Zn, and corners with 8 Sr, 8 Ni and 4 Zn (Zn–As–Zn 180°).", "The formation energy is relative to fcc Sr (ferromagnetic in r²SCAN, unlike the real metal; the moments lower that metal by about 8 meV per Sr atom), ferromagnetic fcc Ni, hcp Zn and black As (not its usual form).", "No lower state came from starting with parallel or opposed spins. The first, coarse run had moments, which died in the relaxation."]}, "run_times": {"relaxation_and_ground_state": ["The learned potential PET-OMat, first guess at the structure, which DFT may not use (10 atoms): 8 s on 4 vCPUs (AMD EPYC).", "r²SCAN single point, 10 runs: from 11 s (10 atoms, 196 k-points, light settings) to 61 s (20 atoms, 98 k-points, spin-polarised, light settings) on 4 vCPUs (AMD EPYC), summing to 4.1 min.", "r²SCAN single point, 2 runs (20 atoms, spin-polarised, light settings): 24 s (128 k-points) and 32 s (108 k-points) on 16 vCPUs (AMD EPYC).", "r²SCAN relaxation, 2 runs (10 atoms, 256 k-points, spin-polarised, 4 steps): 20 to 27 s each on 16 vCPUs (AMD EPYC).", "r²SCAN single point with band energies (10 atoms, 256 k-points, bands at 144 k-points): 15 s on 16 vCPUs (AMD EPYC).", "Together these used 48 vCPU-minutes."]}}